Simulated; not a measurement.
{"formula": "NdAlGe", "space_group": "I4_1md", "property": "relaxed structure and ground state", "method": {"name": "vdW-DF2", "program": "VASP 6.6.1", "in_general": "The crystal is relaxed with density functional theory in VASP, a plane-wave PAW code, using vdW-DF2, a nonlocal van der Waals functional, with spin. DFT starts from a learned potential's guess (PET-MAD or PET-OMat) where that lies near the starting structure, and from the starting structure too where the guess goes far. A few collinear magnetic orders are tried wherever a moment survives, and the relaxation keeps the starting symmetry unless such an order lowers it. All this is at 0 K, for perfectly ordered crystals, without zero-point energy, spin–orbit coupling or a Hubbard U. VASP gives the energies, forces and stresses, and our own optimiser moves the atoms and the cell, with the stress corrected for the finite cutoff.", "caveats": ["Holding 4f in the core can leave false steps in formation energy against La and Lu, which keep it in the valence. We haven't measured them in vdW-DF2. A frozen 4f shell overstates the lanthanides' contraction. In our r²SCAN tests against measured cells, insulators' volumes were typically 2% too large with Pr or Nd and 1 to 2% too small with Dy to Tm, against 0.5% too large with Y, La or Lu.", "Our PAW files hold the 4f electrons of Nd in the core, as those of a trivalent ion, so its 4f moments and levels are left out unless a method treats that shell by name."]}, "notes": ["Nd is calculated as trivalent, with its 4f electrons held in the core, so their moment and levels are left out.", "Holding 4f in the core can leave false steps in formation energy against La and Lu, which keep it in the valence. We haven't measured them in vdW-DF2. A frozen 4f shell overstates the lanthanides' contraction. In our r²SCAN tests against measured cells, insulators' volumes were typically 2% too large with Pr or Nd and 1 to 2% too small with Dy to Tm, against 0.5% too large with Y, La or Lu."], "values": {"volume_Å3_per_atom": 24.08, "density_g_per_cm3": 5.61, "formation_energy_eV_per_atom": -0.592, "band_gap_eV": 0.0, "magnetic_order_without_4f_moments": "none"}, "structure": {"cell": {"a": 4.404, "c": 14.901}, "sites": [["Nd", "4a", 0, 0, 0], ["Al", "4a", 0, 0, 0.4163], ["Ge", "4a", 0, 0, 0.5833]], "relaxed_in": "vdW-DF2", "starting_structure": "a calculated one from the Materials Project", "before_relaxation": {"space_group": "I4_1md", "cell": {"a": 4.268, "c": 14.655}, "sites": [["Nd", "4a", 0, 0, 0], ["Al", "4a", 0, 0, 0.416], ["Ge", "4a", 0, 0, 0.5821]]}}, "notes_on_the_results": {"notes": ["Relaxed NdAlGe: space group I4_1md, 6 atoms in the primitive cell, 24.08 Å³ per atom, 5.61 g/cm³", "Neighbours: Nd has 6 Al (2 at 3.32 and 4 at 3.35 Å) and 6 Ge (2 at 3.32 and 4 at 3.35 Å). Al has 3 Ge (1 at 2.49 and 2 at 2.53 Å) and 6 Nd (2 at 3.32 and 4 at 3.35 Å). Ge has 3 Al (1 at 2.49 and 2 at 2.53 Å) and 6 Nd (2 at 3.32 and 4 at 3.35 Å).", "Formation energy: −0.592 eV per atom, from double hcp Nd (space group P6_3/mmc), fcc Al (space group Fm-3m) and Ge (space group Fd-3m).", "Magnetism: no moments. No lower state came from starting with parallel spins. Nd's 4f moment is left out, since its 4f electrons are held in the core.", "Band gap (vdW-DF2): none, as the valence and conduction bands overlap, by at least 0.35 eV. The density of states at the Fermi level, averaged over about 0.1 eV, is 0.19 per eV per atom."]}, "run_times": {"this_calculation": ["VASP, vdW-DF2 single point, 4 runs (6 atoms): from 29 s (147 k-points, light settings) to 63 s (400 k-points) on 16 vCPUs, summing to 2.7 min.", "The learned potential PET-OMat, finite-difference Hessian to precondition DFT's relaxation, 3 runs (6 atoms): 7 s each on 4 vCPUs (Intel Xeon), summing to 21 s.", "VASP, vdW-DF2 relaxation, 3 runs (6 atoms): from 92 s (64 k-points, 4 steps) to 1.7 min (400 k-points, 3 steps) on 16 vCPUs, summing to 4.9 min.", "VASP, vdW-DF2 single point with band energies (6 atoms, 400 k-points, bands at 409 k-points): 2.5 min on 16 vCPUs (Intel Xeon).", "Together these used 2.7 vCPU-hours."]}}